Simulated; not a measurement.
{"formula": "RbGa3(SeO3)2F6", "space_group": "P6_3mc", "property": "lattice thermal conductivity", "of": {"temperature_K": 300}, "method": {"name": "the phonons' Boltzmann equation with three-phonon, four-phonon and isotope scattering, and wave-like tunnelling between branches, on forces from r²SCAN", "program": "The DFT code, phono3py 4.13 and FourPhonon 1.3, with our own scripts for the force constants", "known_error": "In our test of r²SCAN near 300 K on 44 crystals that are bonded in three dimensions, it lay typically 13% above single crystals' measured values and 50% above polycrystals', and one in ten was off by a factor of 2."}, "notes": ["The conductivity is a mean over directions, for the perfect lattice as it is at 0 K, whether or not that survives to this temperature.", "The force constants were fitted to the forces in 40 randomly displaced supercells, with Born charges found by perturbation theory with r²SCAN.", "The strongest bonds set the cubic forces' share, which says little of a loosely held atom.", "The carriers' medians are weighted by the heat that each mode carries, and that of the free path needn't be the product of the other two. These medians follow whichever modes still carry the heat, so more scattering can raise them.", "The carriers' speed along a direction is only its part that way, and the figures that name no direction are of the mean.", "Branches are counted from the lowest at each wavevector.", "The phonons' mesh has 147 wavevectors, and a listed mode's share of the heat is that of all its equivalent wavevectors together. The modes nearest Γ also stand for the longer waves that the mesh misses, so their shares, and those of the lowest frequencies, depend on the mesh. The four-phonon rates are sampled at random, so the lifetime and share of a mode that is scattered mostly that way can be far off.", "Tunnelling between branches is in the conductivity, and is left out of the shares of the heat and of the medians.", "An element's sites are numbered in the order in which the structure lists them.", "Wavevectors q are in the reciprocal axes of the conventional cell.", "The remaining notes are on the crystal's structure and ground state.", "The gap in r²SCAN is typically 20 to 30% too narrow, by our tests."], "caution": "Some of these results are doubtful; see the notes after them.", "structure": {"cell": {"a": 7.181, "c": 11.737}, "sites": [["Rb", "2b", "1/3", "2/3", 0.0051], ["Ga", "6c", 0.1662, 0.8338, 0.305], ["Se", "2a", 0, 0, 0.0891], ["Se", "2b", "1/3", "2/3", 0.5224], ["O", "6c", 0.1244, 0.8756, 0.1507], ["O", "6c", 0.2092, 0.7908, 0.4615], ["F", "6c", 0.1283, 0.8717, 0.8457], ["F", "6c", 0.46, 0.54, 0.2679]], "relaxed_in": "r²SCAN", "starting_structure": "a measured one from the Crystallography Open Database"}, "values": {"conductivity_W_per_m_K": 1.4, "conductivity_by_axis_W_per_m_K": {"a": 1.6, "b": 1.6, "c": 0.8}, "isotopically_pure_conductivity_W_per_m_K": 1.4, "conductivity_in_100_nm_grains_W_per_m_K": 1.2, "conductivity_by_axis_within_one_100_nm_grain_W_per_m_K": {"a": 1.6, "b": 1.6, "c": 0.6}, "frequency_below_which_heat_is_carried_in_100_nm_grains_cm-1": {"50%": 68, "90%": 322}, "percent_of_heat_by_the_lowest_three_branches_in_100_nm_grains": 30, "lattice_thermal_diffusivity_mm2_per_s": 0.61, "isochoric_heat_capacity_MJ_per_m3_K": 2.25, "heat_carriers": {"median_free_path_nm": 4.5, "median_speed_km_per_s": 1.8, "median_lifetime_ps": 2.6, "percent_of_heat_capacity_that_carries_half_the_heat": 2.6}, "heat_carriers_along_the_best_direction": {"median_speed_km_per_s": 1.4, "median_lifetime_ps": 2.0, "percent_of_heat_capacity_that_carries_half_the_heat": 2.5}, "heat_carriers_along_the_worst_direction": {"median_speed_km_per_s": 1.8, "median_lifetime_ps": 16, "percent_of_heat_capacity_that_carries_half_the_heat": 0.11}, "frequency_below_which_heat_is_carried_cm-1": {"50%": 59, "90%": 308}, "percent_of_heat_by_frequency_cm-1": {"0 to 50": 39, "50 to 100": 23, "100 to 150": 11, "150 to 200": 5, "200 to 250": 4, "250 to 300": 7, "300 to 350": 6, "350 to 400": 2, "over 400": 4}, "percent_of_heat_by_branch": {"1": 16, "2": 14, "3": 7, "4": 0, "5": 1, "6": 0, "7 to 108": 61}, "modes_that_carry_the_most_heat": [{"branch": 1, "at": "q = (1/7, 0, 1/3)", "equivalent_wavevectors": 12, "frequency_cm-1": 27, "speed_km_per_s": 2.0, "lifetime_ps": 18, "percent_of_heat": 7.5}, {"branch": 2, "at": "q = (1/7, 0, 1/3)", "equivalent_wavevectors": 12, "frequency_cm-1": 28, "speed_km_per_s": 2.0, "lifetime_ps": 15, "percent_of_heat": 6.6}, {"branch": 3, "at": "q = (0, 0, 1/3)", "equivalent_wavevectors": 2, "frequency_cm-1": 29, "speed_km_per_s": 2.8, "lifetime_ps": 31, "percent_of_heat": 6.0}, {"branch": 2, "at": "q = (1/7, 0, 0)", "equivalent_wavevectors": 6, "frequency_cm-1": 23, "speed_km_per_s": 2.5, "lifetime_ps": 15, "percent_of_heat": 4.7}, {"branch": 1, "at": "q = (1/7, 1/7, 1/3)", "equivalent_wavevectors": 12, "frequency_cm-1": 32, "speed_km_per_s": 1.6, "lifetime_ps": 14, "percent_of_heat": 2.9}, {"branch": 10, "at": "q = (2/7, 1/7, 1/3)", "equivalent_wavevectors": 24, "frequency_cm-1": 59, "speed_km_per_s": 2.4, "lifetime_ps": 3.2, "percent_of_heat": 2.8}, {"branch": 1, "at": "q = (1/7, 0, 0)", "equivalent_wavevectors": 6, "frequency_cm-1": 14, "speed_km_per_s": 1.8, "lifetime_ps": 12, "percent_of_heat": 1.9}, {"branch": 9, "at": "q = (2/7, 1/7, 1/3)", "equivalent_wavevectors": 24, "frequency_cm-1": 58, "speed_km_per_s": 2.6, "lifetime_ps": 1.8, "percent_of_heat": 1.7}], "heat_capacity_weighted_anharmonic_linewidth_percent_of_frequency": 3.4, "that_linewidth_without_four_phonon_scattering_percent": 2.2, "cubic_forces_at_classical_thermal_displacements_percent_of_harmonic": 16, "four_phonon_percent_of_heat_carrying_phonons_scattering": 22, "tunnelling_percent_of_conductivity": 27}, "ground_state": {"method": "r²SCAN", "program": "dft", "energy_above_hull_meV_per_atom": 0, "magnetic_order": "none"}, "notes_on_the_results": {"notes": ["The conductivity would be 51% higher without four-phonon scattering, and unchanged in the relaxation-time approximation. The rise without four-phonon scattering is more than those collisions' share suggests, partly since it rests on modes with little other scattering, which are sampled coarsely.", "Our own correction for the longest sound waves, which phono3py's mesh samples poorly, gives 9% of the conductivity.", "The grains' walls are taken to scatter every phonon. The conductivity in grains includes 0.37 W/(m K) of tunnelling, which was calculated again with the walls' scattering added to the modes' widths. The values by axis within one grain include tunnelling.", "Tunnelling isn't calculated again for the mean values without four-phonon scattering and with one isotope of each element, but is held at 0.37 W/(m K).", "By the fitted force constants, the lowest optical mode at Γ is 37 cm⁻¹, moving the atoms mostly perpendicular to c, with 30% of its kinetic energy on Rb, 26% on Ga, 17% on Se, 15% on F and 12% on O; and the lowest mode of the waves that double the cell, at A, is 24 cm⁻¹, moving the atoms mostly perpendicular to c, with 31% of its kinetic energy on Ga, 22% on Se (11% on Se1 and 11% on Se2), 17% on F, 16% on Rb and 14% on O. Under 40 cm⁻¹ the fit can be off by tens of cm⁻¹, and can hide a weak instability. A mode can be low because its atoms are heavy, so these shares needn't show which atom is held most loosely.", "A separate calculation of its harmonic spectrum, by frozen waves, found no imaginary mode at its own wavevectors."]}, "run_times": {"this_property": ["Drawing of randomly displaced supercells: 2 s on 4 vCPUs (AMD EPYC).", "r²SCAN single point, 42 runs: from 6 s (144 atoms, 1 k-point) to 96 s (180 atoms, 2 k-points) on 16 vCPUs, summing to 16 min.", "r²SCAN single point, 2 runs (108 atoms, 1 k-point): 13 to 16 s each on 4 vCPUs (AMD EPYC).", "r²SCAN DFPT permittivity and Born charges with their ground state (36 atoms, 32 k-points, further k-points of its own for the field's response): 24 s on 16 vCPUs (Intel Xeon).", "phono3py and FourPhonon, phonon Boltzmann transport with three-phonon scattering and randomly sampled four-phonon processes, after a fit of force constants to given forces (36 atoms, 147 three-phonon q-points): 5.0 min on 16 vCPUs (AMD EPYC).", "Together these used 5.7 vCPU-hours."]}}